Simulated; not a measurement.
{"formula": "Sc4AuSiN", "space_group": "Cmcm", "property": "optical response and colour of a metal", "method": {"name": "r²SCAN", "program": "dft", "known_error": "In our tests on 21 metals, its reflectance near 633 nm missed the measured one by 4 percentage points in the median, but by 19 to 28 in copper, TiN and AuAl₂, and in an earlier test by 38 in VN."}, "notes": ["The spectrum is that of independent particles, without local fields or spin–orbit coupling. The free electrons' damping isn't calculated, but taken as 0.1 eV. The transitions between bands are smeared by 0.1 eV, and their lifetimes, which would smooth peaks and dips, are left out.", "A reflectance is a flat surface's at normal incidence, and the colour is that of its mirror reflection in daylight. They and ε are means over polarisations. The film is free-standing and has that mean ε, and the sunlight is AM1.5G. The sphere is far smaller than the wavelength, and a value for a range is a mean over photon energy. The dip is the lowest clear local minimum from 390 to 750 nm, and its place is only rough.", "The lowest plasmon is taken as the first energy at which ε₁ rises through zero with an ε₂ under 2, or under 5 if that zero is sharp. The strongest peak of energy loss can lie far higher. Over 8 eV ε₁ often grazes zero, so the plasmon can be many eV wide, and another zero could have counted. Its energy hasn't been tested against measurement."], "structure": {"cell": {"a": 6.125, "b": 13.769, "c": 6.085}, "sites": [["Sc", "4c", 0, 0.0793, 0.25], ["Sc", "4c", 0, 0.4167, 0.25], ["Sc", "8d", 0.25, 0.25, 0], ["Au", "4c", 0, 0.8864, 0.25], ["Si", "4c", 0, 0.6172, 0.25], ["N", "4c", 0, 0.2513, 0.25]], "relaxed_in": "r²SCAN", "starting_structure": "a calculated one from the Alexandria database"}, "values": {"unscreened_plasma_energy_of_free_electrons_eV": 1.3, "polarisation_of_plasmon_and_onset": "none, as they are those of the mean ε", "lowest_plasmon_eV": 13.76, "interband_onset_eV": null, "reflectance_percent": {"450 nm": 44, "550 nm": 48, "633 nm": 47, "650 nm": 47}, "permittivity_at_633_nm": {"ε1": 7.4, "ε2": 18}, "dip_in_reflectance": {"wavelength_nm": 740, "reflectance_percent": 44}, "interband_ε2": {"0.5 eV": 23, "0.75 eV": 33, "1 eV": 27, "1.25 eV": 20, "1.5 eV": 18, "2 eV": 18, "3 eV": 12, "5 eV": 7.3}, "colour_CIELAB": {"L*": 75, "a*": -3, "b*": 3, "C*": 4}, "sunlight_absorbed_by_an_opaque_piece_percent": 51, "daylight_through_a_10_nm_film_percent": 25, "width_of_hyperbolic_range_eV": 0.0, "absorption_of_a_small_sphere_in_water_um2_per_um3": {"400 to 700 nm": 15, "700 to 1350 nm": 5.7}, "mean_interband_ε2_from_800_to_2500_nm": 25}, "ground_state": {"method": "r²SCAN", "program": "dft", "energy_above_hull_meV_per_atom": 97, "magnetic_order": "none"}, "notes_on_the_results": {"notes": ["The mean ε₁ first rises through zero at 0.24 eV, but with an ε₂ of 56 that is too damped to count as a plasmon. The lowest zero that is sharp, or has little loss, is the plasmon at 13.76 eV.", "Up to 8 eV, the mean ε₂ of the transitions between bands has a local peak of 34 at 0.8 eV. It is already over 1 at 0.3 eV, the lowest energy that is looked at, so no onset is given. A clear window, in which it stays under 1 just above the plasmon, is looked for only where the plasmon lies under 5 eV.", "At 633 nm, depending on the polarisation, it reflects 45% along a, 48% along b and 49% along c, a contrast of 3 points by the unrounded values.", "The absorption of a small sphere of it in water has no strong, clear peak between 0.5 and 5 eV, but rises to 55 μm² per μm³ by 5 eV. The sphere's plasmon needs ε₁ near −3.5 and a small ε₂.", "From 2.45 eV to 3.26 eV, ε₁ is negative for one polarisation and positive for another, and that is the widest of several such stretches. But to count as hyperbolic it has to be larger in size than ε₂ in both, and no such range is 0.05 eV wide. Within that stretch it comes nearest at 3.04 eV, where ε is 0.18 + 14i along a, −1.8 + 10i along b and 2.5 + 12i along c."]}, "run_times": {"this_property": ["r²SCAN single point with independent-particle optics (14 atoms, 256 k-points, 188 bands, k·p interpolation between the k-points): 5.0 min on 4 vCPUs (Intel Xeon)."]}}